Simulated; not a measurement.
{"formula": "CsAgO2", "space_group": "Cmcm", "property": "refractive index and optical absorption", "method": {"name": "r²SCAN by independent particles, moved to HSE06's gap, without excitons, local fields, phonons or spin–orbit coupling", "program": "dft", "known_error": "In our tests on 54 crystals with direct gaps over 1.2 eV, it missed the refractive index measured below the gap by 3% on average, while Abbe numbers were about a quarter too high, and absorption near the edge was often only half the measured."}, "notes": ["If this gap lies between the filled and the empty d levels of Ag, excitations within that shell can absorb light far below it.", "The onsets share the error of HSE06's gap. In our one test on a compound with trivalent Cu, Ag or Au, the mixed-valent AgO, HSE06's gap was a few tenths of an eV narrower than the measured one, though it often overstates other metals' gaps between d levels.", "Coordinates of k are in the reciprocal axes of the conventional cell.", "The remaining notes are on the crystal's structure and ground state.", "In our tests on oxides and fluorides of Cu or Ag that is beyond divalent, the gap in r²SCAN was typically 45 to 65% narrower than HSE06's, which may itself be too wide."], "structure": {"cell": {"a": 5.099, "b": 12.719, "c": 5.965}, "sites": [["Cs", "4c", 0, 0.1956, 0.25], ["Ag", "4c", 0, 0.4976, 0.25], ["O", "8f", 0, 0.395, 0.5048]], "relaxed_in": "r²SCAN", "starting_structure": "a calculated one from the Materials Project"}, "values": {"refractive_index_at_long_wavelengths": 1.95, "electronic_permittivity": 3.8, "refractive_index_at_589_nm": 2.05, "refractive_index_at_589_nm_by_polarisation": {"along a": 1.63, "along b": 2.13, "along c": 2.33}, "birefringence_at_long_wavelengths": 0.572, "birefringence_at_589_nm": 0.703, "abbe_number": 11, "onset_of_direct_absorption_at_1_per_μm_eV": 3.19, "onset_above_band_gap_eV": 0.41, "onset_of_direct_absorption_at_10_per_μm_eV": 3.91, "direct_absorption_at_589_nm_per_μm": 0, "efficiency_of_an_ideal_solar_cell_0.5_μm_thick_by_direct_absorption_percent": 2.5}, "ground_state": {"method": "r²SCAN", "program": "dft", "energy_above_hull_meV_per_atom": 0, "magnetic_order": "none"}, "notes_on_the_results": {"notes": ["Every transition is moved up by 1.32 eV, which makes the least direct gap 3.06 eV, as in HSE06. The band gap in HSE06 is 2.78 eV, and without phonons nothing is absorbed between the two.", "The transition across r²SCAN's least direct gap, at a point near k = (0, 0, 0.21), is forbidden or nearly so: its Kane energy 2|p|²/m is under 0.01 eV. The first transition at that point whose mean Kane energy is 1 eV or more lies 1.71 eV higher.", "Some polarisation reaches 1 per μm at 3.08 eV, and at 3.31 eV all of them do, a spread of 0.23 eV. By axis, it is first reached at 3.31 eV along a, 3.08 eV along b and 3.20 eV along c. In between, the strongest absorption falls back to 1.4 per μm, at 3.16 eV.", "Up to 10 eV, the mean ε₂, smoothed by 0.1 eV, has peaks of 9.5 at 4.4 eV, 4.3 at 5.3 eV, 2.4 at 7.3 eV and 2.5 at 8.9 eV.", "Sunlight (AM1.5G) offers 3.3 mA/cm² above the band gap of 2.78 eV, of which a film 500 nm thick on a mirror, with no reflection at its front, absorbs 1.1 by direct transitions. With only the radiative loss of a perfect absorber with that gap, a film's efficiency would be 2.5%.", "In hindsight, the test on AgO probably shows no error of HSE06's."]}, "run_times": {"this_property": ["HSE06 single point with band energies (8 atoms, 48 k-points, bands at 5 k-points): 22 s on 16 vCPUs (Intel Xeon).", "r²SCAN single point with independent-particle optics (8 atoms, 96 k-points, 48-point k-mesh for the optics, 77 bands, k·p interpolation between the k-points): 56 s on 4 vCPUs (Intel Xeon).", "r²SCAN single point with independent-particle optics (8 atoms, 96 k-points, 1 k-point for the optics, 15 empty bands): 15 s on 4 vCPUs (Intel Xeon).", "Together these used 11 vCPU-minutes."]}}